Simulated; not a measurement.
{"material": "amorphous Si₉₃Al₇ oxide", "family": "silicate glasses and oxynitrides", "design": {"base": "Si", "second": "Al", "second_percent": 7, "third": null, "third_percent": 0, "fourth": null, "fourth_percent": 0, "nitrogen": 0}, "nominal_atomic_percent": {"Al": 2.36, "O": 66.27, "Si": 31.37}, "method": "One cell of this glass, which learned potentials quenched from the melt and DFT then relaxed. One cell's values scatter about the glass's. Springs kept the hot anions from pairing. So fast a quench leaves more disorder than a real glass has, and the composition may really crystallise or unmix. VASP then calculated the cells in r²SCAN+rVV10 at one k-point, without spin. A cell counts as relaxed if no force is over 0.15 eV/Å. A learned potential proposes how the ions follow a strain or a field, and directions in which it slides are pinned. That can leave one cell's modulus a fifth too high. The moduli are Voigt's averages, an upper bound. Neighbours are counted within 1.32 times the cation's usual distance to its three nearest anions, and their means are over the cations. The mean bond length averages each kind of bond's median. The formation energy is from the elements' crystals and molecules, whose runs had their own cutoff and k-meshes, with no correction. The electrons' responses are plain r²SCAN's. The spectrum is of independent electrons on a finer mesh, with the empty bands raised by HSE06's shift. Tauc's line is fitted where α is 30,000 to 200,000 per cm, and no gap is given where it ends well below the cells' lowest transitions. The index is at 633 nm, from ε∞ in a finite field, with that spectrum's dispersion.", "check_against_measurements": {"summary": "Against measurements on dense films and bulk glasses of oxides and oxynitrides, this method's mean error, and its root-mean-square error in a change, were: density 1% low and 5% (45 cases); Young's modulus 18% low and 21% (29 cases); index 1% high and 3% (34 cases); dielectric constant κ 3% low and 37% (76 cases); Tauc gap 13% low and 23% (31 cases, and 1 with no value). Over amorphous materials of all sorts, they were 1% high and 2% for 50 bond lengths, and 1% high and 13% for 53 coordination numbers. No formation energy or thermal conductivity was compared.", "properties": {"density": {"bar": "met", "least_change_taken_as_resolved": "12%"}, "Young's modulus": {"bar": "missed, with an error in a change of 21% (23% among films), against a bar of 11% and 64% for predicting no change", "least_change_taken_as_resolved": "26%"}, "refractive index": {"bar": "missed, with an error in a change of 4.1% among films, against a bar of 3.5% and 19% for predicting no change", "least_change_taken_as_resolved": "7%"}, "dielectric constant κ": {"bar": "missed, with an error in a change of 37% (45% among films), against a bar of 15% and 90% for predicting no change", "least_change_taken_as_resolved": "45%"}, "Tauc gap": {"bar": "missed, with an error in a change of 23%, against a bar of 9% and 39% for predicting no change", "least_change_taken_as_resolved": "26%"}, "mean bond length": {"bar": "missed, with an error in a change of 2.7% among films, against a bar of 2% and 22% for predicting no change", "least_change_taken_as_resolved": "4%"}, "mean coordination number": {"bar": "missed, with an error in a change of 13% (15% among films), against a bar of 10% and 69% for predicting no change", "least_change_taken_as_resolved": "17%"}}}, "atoms_in_the_cell": {"Al": 2, "O": 65, "Si": 31}, "density_g_per_cm3": 2.342, "youngs_modulus_gpa": 76.154, "mean_coordination": 4.0, "mean_bond_length_angstrom": 1.631, "formation_energy_ev_per_atom": -2.962, "static_dielectric_constant": 4.014, "refractive_index": 1.49, "tauc_gap_ev": 7.431, "bulk_modulus_gpa": 41.133, "shear_modulus_gpa": 31.959, "electronic_dielectric_constant": 2.197, "hse06_gap_between_levels_at_gamma_ev": 6.115, "failures": [], "structure_from_the_learned_potential": {"cubic_cell_side_angstrom": 11.21, "positions_angstrom": {"Al": [[6.032, 1.081, 9.879], [10.994, 6.804, 11.031]], "O": [[3.595, 7.471, 9.278], [5.84, 9.5, 1.114], [8.438, 6.627, 2.983], [4.95, 1.174, 0.067], [9.727, 6.243, 0.769], [6.784, 7.447, 7.584], [1.394, 4.192, 3.454], [6.954, 10.837, 10.276], [1.181, 7.331, 5.731], [0.79, 9.647, 0.992], [5.439, 3.404, 1.295], [5.614, 6.631, 5.225], [9.194, 0.297, 6.064], [8.406, 2.83, 5.59], [5.251, 5.369, 2.913], [0.434, 0.103, 5.381], [4.557, 1.589, 2.867], [3.212, 6.758, 4.001], [1.228, 7.159, 0.694], [3.423, 9.695, 7.746], [6.0, 4.08, 5.96], [2.94, 2.478, 1.024], [0.453, 3.233, 1.139], [4.402, 5.124, 7.817], [10.186, 6.786, 4.818], [8.105, 5.349, 5.266], [5.436, 9.086, 6.075], [4.293, 2.572, 6.997], [9.973, 4.395, 2.698], [1.183, 1.751, 10.265], [4.577, 9.736, 10.126], [8.827, 4.189, 8.552], [2.889, 9.147, 5.143], [1.946, 5.764, 8.265], [0.552, 3.458, 8.411], [5.33, 7.926, 3.013], [10.916, 8.33, 9.952], [3.278, 8.694, 1.49], [8.625, 6.63, 9.303], [5.306, 0.682, 8.274], [7.586, 4.825, 1.429], [10.976, 5.541, 9.693], [4.218, 0.512, 5.483], [8.305, 1.676, 7.936], [1.654, 2.436, 5.411], [10.74, 9.783, 7.431], [2.006, 9.608, 9.861], [3.603, 7.329, 6.761], [10.322, 6.21, 7.327], [2.29, 0.586, 3.646], [3.304, 4.461, 5.481], [9.868, 2.269, 9.867], [0.638, 4.809, 5.811], [6.564, 1.109, 6.03], [8.603, 9.104, 8.674], [1.97, 4.25, 10.49], [7.097, 2.523, 9.974], [10.689, 10.637, 9.938], [11.18, 1.071, 7.809], [7.829, 7.978, 5.229], [11.199, 2.01, 3.452], [1.279, 8.272, 3.194], [6.678, 8.182, 10.173], [6.959, 3.553, 3.57], [4.436, 10.31, 3.228]], "Si": [[1.693, 8.391, 1.631], [2.119, 7.854, 4.518], [8.973, 5.49, 1.944], [4.824, 6.629, 3.796], [0.115, 3.471, 2.7], [4.703, 9.144, 2.178], [10.68, 0.036, 6.664], [1.17, 4.713, 9.182], [10.119, 9.482, 8.891], [1.681, 2.873, 0.153], [8.092, 1.451, 6.376], [3.853, 8.909, 6.416], [6.427, 7.795, 6.026], [5.092, 1.159, 6.76], [7.345, 3.939, 5.083], [11.195, 6.267, 5.942], [9.612, 5.567, 8.626], [8.449, 2.691, 9.171], [1.807, 4.0, 5.032], [6.304, 4.297, 2.285], [1.071, 1.264, 4.445], [0.064, 2.031, 9.098], [6.075, 9.609, 10.735], [4.508, 2.084, 1.291], [3.437, 6.404, 8.058], [3.426, 9.11, 9.264], [4.505, 4.084, 6.546], [7.606, 7.833, 8.924], [8.609, 6.709, 4.567], [0.621, 9.684, 10.618], [3.908, 0.474, 3.864]]}}, "structure_relaxed_by_dft": {"cubic_cell_side_angstrom": 11.168, "positions_angstrom": {"Al": [[6.012, 1.074, 9.86], [10.968, 6.776, 10.981]], "O": [[3.578, 7.465, 9.253], [5.849, 9.47, 1.13], [8.376, 6.602, 2.966], [4.939, 1.14, 0.095], [9.698, 6.231, 0.761], [6.736, 7.4, 7.568], [1.386, 4.182, 3.431], [6.956, 10.801, 10.241], [1.178, 7.331, 5.737], [0.789, 9.635, 0.997], [5.401, 3.394, 1.28], [5.594, 6.59, 5.22], [9.138, 0.244, 6.042], [8.39, 2.791, 5.564], [5.225, 5.338, 2.908], [0.426, 0.084, 5.343], [4.536, 1.607, 2.884], [3.19, 6.733, 3.996], [1.242, 7.144, 0.679], [3.418, 9.689, 7.717], [5.991, 4.043, 5.937], [2.914, 2.444, 1.026], [0.439, 3.238, 1.114], [4.403, 5.12, 7.797], [10.168, 6.758, 4.771], [8.097, 5.321, 5.254], [5.431, 9.069, 6.041], [4.27, 2.567, 7.004], [9.918, 4.383, 2.689], [1.184, 1.729, 10.212], [4.564, 9.721, 10.109], [8.787, 4.168, 8.494], [2.881, 9.138, 5.116], [1.939, 5.755, 8.221], [0.557, 3.439, 8.353], [5.321, 7.897, 3.025], [10.881, 8.293, 9.91], [3.277, 8.684, 1.501], [8.593, 6.603, 9.283], [5.284, 0.67, 8.268], [7.546, 4.812, 1.389], [10.937, 5.513, 9.65], [4.174, 0.51, 5.484], [8.271, 1.649, 7.91], [1.652, 2.418, 5.377], [10.719, 9.713, 7.398], [1.991, 9.603, 9.82], [3.601, 7.322, 6.733], [10.272, 6.207, 7.295], [2.276, 0.567, 3.61], [3.304, 4.443, 5.459], [9.835, 2.271, 9.827], [0.644, 4.795, 5.797], [6.521, 1.1, 6.012], [8.556, 9.066, 8.625], [1.978, 4.229, 10.436], [7.06, 2.521, 9.941], [10.618, 10.6, 9.9], [11.124, 1.051, 7.765], [7.814, 7.948, 5.226], [11.145, 2.001, 3.426], [1.261, 8.245, 3.185], [6.645, 8.144, 10.152], [6.955, 3.542, 3.541], [4.454, 10.284, 3.237]], "Si": [[1.693, 8.374, 1.628], [2.105, 7.839, 4.509], [8.929, 5.474, 1.923], [4.802, 6.596, 3.793], [0.101, 3.464, 2.679], [4.706, 9.116, 2.187], [10.636, 0.001, 6.626], [1.172, 4.693, 9.131], [10.075, 9.43, 8.852], [1.671, 2.857, 0.142], [8.057, 1.416, 6.349], [3.847, 8.902, 6.387], [6.405, 7.763, 6.009], [5.055, 1.15, 6.758], [7.337, 3.912, 5.06], [11.158, 6.254, 5.92], [9.571, 5.545, 8.589], [8.41, 2.68, 9.133], [1.806, 3.985, 5.008], [6.279, 4.281, 2.262], [1.057, 1.249, 4.413], [0.065, 2.016, 9.046], [6.065, 9.58, 10.71], [4.483, 2.068, 1.3], [3.432, 6.398, 8.029], [3.414, 9.105, 9.236], [4.5, 4.073, 6.532], [7.565, 7.795, 8.899], [8.586, 6.685, 4.546], [0.609, 9.667, 10.583], [3.888, 0.474, 3.863]]}}, "run_times": ["melt and quench on the learned potential PET-MAD-S 1.6 (with VASP's single points, to correct its pressure), 6 runs (98 to 101 atoms): 4,573 to 7,019 s each on 4 vCPUs (AMD EPYC).", "r²SCAN+rVV10 relaxation in VASP, 6 runs (98 to 101 atoms): 194 to 429 s each on 16 vCPUs (AMD EPYC, Intel Xeon).", "r²SCAN response to a field in VASP, 4 runs (98 to 101 atoms): 795 to 1,609 s each on 16 vCPUs (AMD EPYC).", "r²SCAN+rVV10 force constants in VASP, 4 runs (98 to 101 atoms): 431 to 676 s each on 16 vCPUs (AMD EPYC, Intel Xeon).", "r²SCAN+rVV10 elastic constants in VASP, 6 runs (98 to 101 atoms): 704 to 1,877 s each on 16 vCPUs (AMD EPYC).", "HSE06 levels in VASP, 4 runs (98 to 101 atoms): 101 to 194 s each on 16 vCPUs (AMD EPYC, Intel Xeon).", "r²SCAN optical spectrum in VASP, 4 runs (98 to 101 atoms): 331 to 702 s each on 16 vCPUs (AMD EPYC, Intel Xeon).", "r²SCAN response to a field in VASP (again, by damped steps, as the Born charges had missed their sum rule), 3 runs (98 to 100 atoms): 1,915 to 2,421 s each on 16 vCPUs (AMD EPYC)."]}